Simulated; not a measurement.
{"formula": "Ga4SnSb2Se", "space_group": "I-42m", "property": "point defect", "of": {"defect": "Si on Ga's site"}, "method": {"name": "r²SCAN+rVV10 supercell at one k-point, searched from several starting structures in PBEsol, corrected for its size, and set against HSE06's band edges", "program": "VASP 6.6.1, with our DFT code for the band edges and the permittivity, and pydefect 0.10.1 for the correction", "known_error": "Twenty donors' levels were 0.15 eV from measured ones on average, but the seven deeper than 0.1 eV were 0.4 off and the worst 1.4; formation energies were 0.5 eV off for Schottky and Frenkel pairs, nearly all in halides, and a like calculation of neutral oxygen vacancies was 0.8 eV off."}, "notes": ["Charges from +1 to −1 were calculated, in a supercell of 48 atoms whose images lie 11.3 Å apart. There, at one mean-value k-point, away from Γ, VASP relaxed eight defect structures with PBEsol, and then, with r²SCAN+rVV10, the best at each charge that the defect held. A relaxation stops, often at its first step in the second functional, once it is predicted to gain under 4 meV more in the first or 8 meV in the second, and that gain is counted. One that runs out of steps may have up to 50 meV left. The size correction (after Kumagai and Oba) uses a static permittivity of 16.0 to 17.5 by axis, from our DFT code's perturbation theory with r²SCAN. That functional gives this crystal a direct gap of only 0.35 eV, so the permittivity is a rough one, from a coarse k-mesh that avoids the points of high symmetry.", "The remaining notes are on the crystal's structure and ground state.", "The ground state's two gaps alone don't show whether spin–orbit coupling has inverted the bands.", "With spin–orbit coupling a gap in r²SCAN+rVV10 is usually too narrow, unless the bands are inverted, so it needn't be nearer the real one than the gap without."], "caution": "Some of these results are doubtful; see the notes after them.", "structure": {"cell": {"a": 6.032, "c": 12.081}, "sites": [["Ga", "8i", 0.2473, 0.2473, 0.3778], ["Sn", "2a", 0, 0, 0], ["Sb", "4d", 0, 0.5, 0.25], ["Se", "2b", 0, 0, 0.5]], "relaxed_in": "r²SCAN+rVV10", "starting_structure": "a calculated one from the Alexandria database"}, "values": {"host_band_gap_eV": 0.67, "stable_charges": [1, 0], "further_charges_may_be_stable": true, "transition_levels": [{"charges": "+1/0", "above_valence_band_eV": 0.67, "below_conduction_band_eV": 0.0, "kind": "shallow donor"}], "formation_energy_with_fermi_level_at_valence_band_top_eV": {"+1": 0.73, "0": 1.39}, "formation_energy_with_fermi_level_in_mid_gap_eV": 1.06, "growth_for_these_energies": {"favours_the_defect": "most", "chemical_potentials_from_elements_at_0_K_eV": {"Si": 0.0, "Ga": 0.0}, "in_equilibrium_with": ["the phases into which the crystal would decompose, in its place", "elemental Ga", "elemental Si"]}}, "ground_state": {"method": "r²SCAN+rVV10", "program": "our DFT code", "energy_above_hull_meV_per_atom": 47, "magnetic_order": "none"}, "notes_on_the_results": {"notes": ["Aligned by the mean electrostatic potential, HSE06's valence-band top lies 0.12 eV below r²SCAN+rVV10's, and its conduction-band bottom 0.22 eV above r²SCAN+rVV10's, whose gap is 0.34 eV with the supercell's settings. These values leave out spin–orbit coupling, which narrows the ground state's gap by 0.12 eV. Unless it is said below, a deep level stays put while those edges move, so its depth changes by that edge's shift.", "The level (+1/0) is shallow: no deeper state of its electron was found by a search that began in PBEsol, and a hydrogen-like model with a calculated band mass of 0.061 free-electron masses binds it by under 0.01 eV.", "At a charge of +1, it has 1 Se at 2.45 Å, 2 Sb at 2.60 Å and 1 Sn at 2.62 Å, where Ga had 1 Se at 2.57 Å, 1 Sn at 2.61 Å and 2 Sb at 2.63 Å.", "These energies put the crystal 47 meV per atom above its competing phases of other formulas, so it is taken as level with them, which narrows the chemical potentials' range or fixes them.", "At a charge of −1 the extra electrons spread widely from each of the search's usual starting structures that settled in PBEsol, whose conduction band lies too low. So three distorted starting structures were relaxed again at a k-point where that band lies 0.59 eV higher. The lowest structure that kept those electrons localised gave no such state back at the usual k-point, with its atoms held. A DX centre isn't ruled out.", "With the Fermi level at the valence-band top, the formation energy is 2.88 eV at a charge of −1. By these runs that charge is never stable, and in a larger cell the defect may not keep it.", "With so narrow a gap in r²SCAN the bands are far from parabolic, so the band mass is rough, and so is a shallow level's depth. Only the nearest neighbours are listed, so longer bonds may be left out.", "The remaining notes are on the crystal's structure and ground state.", "In r²SCAN+rVV10, a gap as narrow as this crystal's is often half the real one, or less."]}, "run_times": {"this_property": ["Our DFT code, r²SCAN single point, 2 runs (8 atoms): 7 s (75 k-points) and 12 s (200 k-points) on 4 vCPUs (AMD EPYC).", "Our DFT code, r²SCAN single point with band energies, 4 runs (8 atoms, 5×5×5 k-mesh): from 6 s (bands at 4 k-points) to 19 s (bands at 70 k-points) on 4 vCPUs, summing to 44 s.", "Our DFT code, HSE06 single point with band energies (8 atoms, 75 k-points, bands at 2 k-points): 41 s on 16 vCPUs (AMD EPYC).", "Our DFT code, r²SCAN DFPT permittivity and Born charges with their ground state (8 atoms, 75 k-points): 9.6 min on 4 vCPUs (AMD EPYC 9R45).", "Our DFT code, r²SCAN DFPT Γ-point phonons with their ground state (8 atoms, 75 k-points): 12 min on 16 vCPUs (AMD EPYC).", "pydefect, finite-size charge corrections, 9 runs: 2 to 4 s each on 4 vCPUs, summing to 23 s.", "Its runs, timed or not, include those on the perfect crystal, and any on an element, but not those behind its hull of competing phases."]}}